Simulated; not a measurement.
{"formula": "CsCeAuS3", "space_group": "P2_1/m", "property": "Mössbauer parameters", "of": {"nucleus": "197Au"}, "method": {"name": "r²SCAN+rVV10", "program": "dft", "known_error": "Those of linear gold(I) were 11 to 38% too small, and those of square-planar gold(III) up to 1.9 mm/s off, most of all where the measured one is near zero."}, "notes": ["Spin–orbit coupling is left out, which can move the gradients at and beside Au and Ce. In our tests it moved some heavy elements' by next to nothing, and Bi's in Bi₂Se₃ by over half.", "The remaining notes are on the crystal's structure and ground state.", "r²SCAN leaves the 4f electron of trivalent Ce at the Fermi level, which can make an insulator a metal. A partly filled 4f shell has several states in r²SCAN, and a calculation can end in one that is up to 0.1 eV per atom above the lowest.", "With spin–orbit coupling a gap in r²SCAN+rVV10 is usually too narrow, so it needn't be nearer the real one than the gap without."], "caution": "The crystal's structure or ground state is in some doubt; see the notes after the results.", "structure": {"cell": {"a": 9.052, "b": 4.139, "c": 9.901, "beta": 111.98}, "sites": [["Cs", "2e", 0.2372, 0.25, 0.264], ["Au", "2e", 0.0316, 0.25, 0.6074], ["Ce", "2e", 0.6855, 0.25, 0.161], ["S", "2e", 0.1264, 0.25, 0.8672], ["S", "2e", 0.5272, 0.25, 0.8617], ["S", "2e", 0.7577, 0.25, 0.4431]], "relaxed_in": "r²SCAN+rVV10", "starting_structure": "a guess, made by putting other elements into a known structure and scaling its cell"}, "values": {"sites": {"Au": {"isomer_shift_mm_per_s": null, "quadrupole_splitting_mm_per_s": -2.95, "Vzz_1e21_V_per_m2": -27.3, "asymmetry": 0.32, "Vzz_axis": "at 23° to its shortest bond (to S)"}}}, "ground_state": {"method": "r²SCAN+rVV10", "program": "dft", "energy_above_hull_meV_per_atom": 71, "magnetic_order": "none"}, "notes_on_the_results": {"notes": ["The parameters are for atoms at rest. Velocities are for the γ ray of 77.3 keV. The splitting has the sign of eQVzz, for the ground level's tabulated quadrupole moment Q of +547 mb (Stone, IAEA, INDC(NDS)-0833, 2021).", "At Au the isomer shift comes out as −0.56 mm/s.", "By Löwdin's projections in the DFT code, Au's d orbitals hold 9.66 electrons, and dxy + dx²−y² − (dxz + dyz)/2 − dz² is +0.12, with z along the axis of Vzz. These counts move charge from anions to cations, so they compare only between sites with like neighbours, and to about 0.03 electron. A positive imbalance makes Vzz more positive, but uneven p orbitals, which aren't counted, often outweigh it.", "The isomer shift is against a source in Pt, from the density at the nucleus by a straight line that is fitted to the measured shifts of 12 sites. It misses those by nearly a fifth of their range, so the shift isn't given as a value.", "The remaining notes are on the crystal's structure and ground state.", "The crystal's relaxation moved far from the starting structure.", "The crystal lies 71 meV per atom above another structure of this formula, one from Alexandria in space group Cmcm.", "At its size, the gap in r²SCAN+rVV10 is typically 20 to 40% too narrow, by our tests, and can be under half the real one.", "Its Ce comes out tetravalent, with no moment, which is doubtful in a compound without N, O, F or Cl: in our tests Ce was trivalent in all 30 such compounds that had a gap and a measured structure, though most of their formulas ask for that. So the real crystal, if it exists, may have moments on Ce, and then a narrower gap or none, whatever the method's usual error."]}, "run_times": {"this_property": ["r²SCAN+rVV10 single point with electric field gradients (12 atoms, 120 k-points): 35 s on 4 vCPUs (Intel Xeon).", "r²SCAN+rVV10 single point (12 atoms, 120 k-points): 57 s on 16 vCPUs (Intel Xeon).", "Together these used 18 vCPU-minutes."]}}